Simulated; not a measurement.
{"formula": "Al2O3", "space_group": "R-3c", "property": "point defect", "of": {"defect": "Cr on Al's site"}, "method": {"name": "r²SCAN supercell at one k-point, searched from several starting structures in PBEsol, corrected for its size, and set against HSE06's band edges, with the energies of the states that are stable or nearly so from a larger supercell of 190 atoms", "program": "VASP 6.6.1, with our DFT code for the band edges and the permittivity, and pydefect 0.10.1 for the correction", "known_error": "Twenty-nine levels of Ti to Cu, nearly all in tetrahedral semiconductors, were 0.2 eV from measured ones on average, but both in gaps of over 3.5 eV were 0.8 too high; formation energies were 0.5 eV off for Schottky and Frenkel pairs, nearly all in halides, and a like calculation of neutral oxygen vacancies was 0.8 eV off; those tests had no larger supercell. This method failed a later check on 3d metals on a host atom's site, though it would have passed without the cases in Ge. It missed 8 of 35 measured levels, and we allowed at most a fifth. With each missed one put at a band edge, it was off by 19% of the gap on average, and a guess of mid-gap by 23%. That leaves out 10 more, which it hadn't been run for. Of the 19 in hosts other than Ge it missed 1, and was off by 10%, against that guess's 24%."}, "notes": ["Charges from +3 to −3 were calculated, in a supercell of 80 atoms whose images lie 9.5 Å apart. There, at one mean-value k-point, away from Γ, VASP relaxed 47 defect structures with PBEsol, and then, with r²SCAN, the best at each charge that the defect held. A relaxation stops, often at its first step in the second functional, once it is predicted to gain under 4 meV more in the first or 8 meV in the second, and that gain is counted. One that runs out of steps may have up to 50 meV left. The size correction (after Kumagai and Oba) uses a static permittivity of 9.3 to 11.3 by axis.", "The remaining notes are on the crystal's structure and ground state.", "The gap in r²SCAN is typically 20 to 30% too narrow, by our tests."], "caution": "Some of these results are doubtful; see the notes after them.", "structure": {"cell": {"a": 4.759, "c": 12.995}, "sites": [["Al", "12c", 0, 0, 0.1481], ["O", "18e", 0.3064, 0, 0.25]], "relaxed_in": "r²SCAN", "starting_structure": "a measured one from the Crystallography Open Database"}, "values": {"host_band_gap_eV": 8.09, "stable_charges": [2, 1, 0, -1, -2], "further_charges_may_be_stable": true, "transition_levels": [{"charges": "+2/+1", "above_valence_band_eV": 0.86, "below_conduction_band_eV": 7.23}, {"charges": "+1/0", "above_valence_band_eV": 1.97, "below_conduction_band_eV": 6.12}, {"charges": "0/-1", "above_valence_band_eV": 6.4, "below_conduction_band_eV": 1.7}, {"charges": "-1/-2", "above_valence_band_eV": 7.86, "below_conduction_band_eV": 0.24}], "formation_energy_with_fermi_level_at_valence_band_top_eV": {"+2": -2.54, "+1": -1.68, "0": 0.29, "-1": 6.69, "-2": 14.54}, "formation_energy_with_fermi_level_in_mid_gap_eV": 0.29, "growth_for_these_energies": {"favours_the_defect": "most", "chemical_potentials_from_elements_at_0_K_eV": {"Cr": -4.44, "Al": -6.62}, "in_equilibrium_with": ["solid Cr₂O₃ from the Materials Project"]}, "unpaired_electrons": {"+2": 1, "+1": 2, "0": 3, "-1": 4, "-2": 5}, "capture_of_a_carrier": {"charge_before": 1, "captures": "electron", "zero_phonon_line_eV": 6.12, "relaxation_energy_eV": 1.08, "mean_phonon_energy_meV": 94, "huang_rhys_factor": 11.5, "classical_barrier_to_nonradiative_capture_eV": 5.89, "emission_peak_if_radiative_eV": 5.04, "emission_width_at_300_K_eV": 0.77}}, "ground_state": {"method": "r²SCAN", "program": "our DFT code", "energy_above_hull_meV_per_atom": 0, "magnetic_order": "none"}, "notes_on_the_results": {"notes": ["Aligned by the mean electrostatic potential, HSE06's valence-band top lies 0.89 eV below r²SCAN's, and its conduction-band bottom 0.05 eV above r²SCAN's, whose gap is 7.16 eV with the supercell's settings. Unless it is said below, a deep level stays put while those edges move, so its depth changes by that edge's shift.", "With r²SCAN, VASP also relaxed the states that are stable or nearly so in a larger supercell, of 190 atoms whose images lie 12.7 Å apart, and corrected them likewise. That changed their energies by −0.05 eV at +3, −0.03 eV at +2, 0.00 eV at +1, −0.01 eV at 0, −0.06 eV at −1 and −0.21 eV at −2. The results include those changes, while the structures, the relaxation that follows a capture and any other state's energy are the first cell's. Counting from the valence-band top, the first cell alone gave (+3/+2) at 0.33 eV; (+2/+1) at 0.83 eV; (+1/0) at 1.98 eV; (0/−1) at 6.45 eV; (−1/−2) at 8.01 eV. Not all of that is settled. A still larger cell might move (−1/−2) by up to as much again, either way.", "At a charge of +3, it has 6 O at 1.72 to 1.96 Å, where Al had 6 O at 1.86 to 1.97 Å. At a charge of +2, with one unpaired electron and 81% of the atoms' spin on one Cr, it has 6 O at 1.74 to 1.96 Å, where Al had 6 O at 1.86 to 1.97 Å. At a charge of +1, with two unpaired electrons and 95% of the atoms' spin on one Cr, it has 6 O at 1.85 to 1.98 Å, where Al had 6 O at 1.86 to 1.97 Å. At a charge of 0, with three unpaired electrons and 98% of the atoms' spin on one Cr, it has 6 O at 1.94 to 2.00 Å, where Al had 6 O at 1.86 to 1.97 Å. At a charge of −1, with four unpaired electrons and 96% of the atoms' spin on one Cr, it has 6 O at 1.96 to 2.22 Å, where Al had 6 O at 1.86 to 1.97 Å.", "At a charge of +1 the defect can capture an electron from the conduction-band bottom, which frees 6.12 eV. The atoms then move, by 0.9 amu^½ Å in mass-weighted distance, and give 1.08 eV to phonons, so the emission peaks at 5.04 eV. Of that relaxation, 0.50 eV is the correction for the cell's size, mostly for the ions' polarisation beyond it. The motion and its forces are only those within the cell. By the forces that set off that motion, the phonons' mean energy is 94 meV, and so the Huang–Rhys factor is 12. That makes the band 0.75 eV wide at half its height in the cold, and 0.77 eV at 300 K. The two states' parabolas cross 5.9 eV up, which is the classical barrier to capture without light. Any error in HSE06's gap passes into these energies. Stiff modes rule the phonons' mean energy, so the Huang–Rhys factor is a lower bound. This isn't the light of a transition within Cr's own d or f shells, which wasn't calculated. In our tests in GaN, this method's emission peaks were 0.15 to 0.9 eV too low.", "At a charge of +1, −1 and −3 at least one starting structure didn't settle, or rearranged the whole cell, and is left out. Where Cr has a partly filled d or f shell, its levels are less sure, since r²SCAN misplaces such a shell. That near the conduction-band bottom, and at so high a charge, (−1/−2) may not lie in the gap at all, given the error of the correction for the cell's size.", "At a charge of +3, but for the move of the valence-band top to HSE06's, holes are bound hardly more deeply than in the perfect crystal, if at all, and may lie on the host. So that charge isn't counted. Whether a charge more positive than +2 is stable isn't known, since that turns on an energy that this method can't give.", "These numbers aren't settled, and are only for information. With the Fermi level at the valence-band top, the formation energy came out at −2.89 eV at a charge of +3. Counted from the valence-band top, the runs put the level (+3/+2) at 0.35 eV.", "With the Fermi level at the valence-band top, the formation energy is 25.30 eV at a charge of −3. By these runs that charge is never stable, and in a larger cell the defect may not keep it.", "O₂ is taken as no richer than at 1000 K and 1 bar, and all else is at 0 K. With the Fermi level less than 1.68 eV above the valence-band top, or less than 1.41 eV below the conduction-band bottom, its energy is below zero, so it would form until it had pushed the Fermi level back.", "The level (+2/+1) lies inside r²SCAN's own valence band, and would leave the gap if it moved with that edge to HSE06's. By this method, the last hole at a charge of +2 is bound hardly more deeply, if at all, than one that traps itself in the perfect crystal, which gains 0.81 eV with its self-interaction avoided. So it may belong or pass to the host, and that charge may not be stable. Its structure at a charge of −2 isn't described here, and may differ by bonds that are broken or made. Only the nearest neighbours are listed, so longer bonds may be left out. HSE06 often makes so wide a gap too narrow, by a few tenths of an eV or, in the widest, by over 2 eV, so levels may lie further from one edge or both than is given, and one just inside the true gap may be missed. The edges' error also passes into the formation energies of charged states, and of those with a shallow or localised carrier."]}, "run_times": {"this_property": ["Our DFT code, r²SCAN single point (10 atoms, 100 k-points): 6 s on 4 vCPUs (Intel Xeon).", "Our DFT code, HSE06 single point with band energies (10 atoms, 4×4×4 k-mesh, bands at 1 k-point): 9 s on 16 vCPUs (AMD EPYC).", "Our DFT code, r²SCAN single point with band energies (10 atoms, 6×6×6 k-mesh, bands at 4 k-points): 5 s on 4 vCPUs (Intel Xeon).", "Our DFT code, r²SCAN DFPT Γ-point phonons, permittivity and Born charges with their ground state (10 atoms, 100 k-points, 100-point k-mesh for the density and further k-points of its own for the field's response): 9 s on 16 vCPUs (AMD EPYC).", "pydefect, finite-size charge corrections, 48 runs: 2 to 3 s each on 4 vCPUs, summing to 1.9 min.", "Its runs, timed or not, include those on the perfect crystal, and any on an element, but not those behind its hull of competing phases."]}}